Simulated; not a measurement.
{"formula": "Ba3HfF10", "space_group": "Cmcm", "property": "lattice thermal conductivity", "of": {"temperature_K": 600}, "method": {"name": "the phonons' Boltzmann equation with three-phonon, four-phonon and isotope scattering, and wave-like tunnelling between branches, on forces from r²SCAN", "program": "The DFT code, phono3py 4.13 and FourPhonon 1.3, with our own scripts for the force constants", "known_error": "In our tests near 300 K, some in PBEsol, crystals that were too anharmonic for this method or had imaginary modes came out at 0.3 to 4 times the measured value."}, "notes": ["The crystal is taken as perfectly ordered, and any mixing of its elements on one kind of site, as in a solid solution, would usually lower the conductivity, and greatly if their masses differ widely.", "An element's sites are numbered in the order in which the structure lists them.", "Wavevectors q are in the reciprocal axes of the conventional cell. After ≡ comes the shortest equivalent one.", "The values leave out spin–orbit coupling.", "The remaining notes are on the crystal's structure and ground state.", "The gap of a halide in r²SCAN is typically 25 to 35% too narrow, by our tests."], "caution": "Some of these results are doubtful; see the notes after them.", "values": {"conductivity_W_per_m_K": null}, "structure": {"cell": {"a": 10.964, "b": 13.302, "c": 6.084}, "sites": [["Ba", "4c", 0, 0.1117, 0.25], ["Ba", "8g", 0.2133, 0.3884, 0.25], ["Hf", "4c", 0, 0.68, 0.25], ["F", "8e", 0.1387, 0, 0], ["F", "8f", 0, 0.3976, 0.0394], ["F", "8g", 0.1621, 0.5961, 0.25], ["F", "16h", 0.1165, 0.2315, 0.5412]], "relaxed_in": "r²SCAN", "starting_structure": "a guess, made by putting other elements into another crystal's structure, and relaxing or resizing it with learned potentials"}, "ground_state": {"method": "r²SCAN", "program": "dft", "energy_above_hull_meV_per_atom": 4, "magnetic_order": "none"}, "notes_on_the_results": {"notes": ["The conductivity isn't settled, since at 600 K the calculated widths of its phonons are on average 16.0% of their frequencies, counting none as over 100%, and we trust this perturbation theory only up to 8%. The fitted force constants give no imaginary phonon.", "The solution itself came to 0.69 W/(m K), as a mean over directions. That and the figures below may be far off, and count as no values. In our tests, crystals that were too anharmonic mostly came out at 0.4 to 0.9 times their measured conductivities, but CuI at 4 times. The force constants were fitted to the forces in 50 randomly displaced supercells, with Born charges found by perturbation theory with r²SCAN.", "By direction, the solution came to 0.69 W/(m K) along a, 0.54 along b and 0.84 along c.", "The heat capacity is 2.53 MJ/(m³ K). In displacements as large as classical thermal motion's, the cubic forces are 26% of the harmonic ones. The strongest bonds set that figure, which says little of a loosely held atom. Over all the modes, most of which carry little heat, the phonons' widths are on average 16.0% of their frequencies. Four-phonon collisions make 32% of the scattering of those that carry the heat.", "Half of the heat is carried by phonons below 61 cm⁻¹, and nine tenths below 406, in a spectrum that reaches 546. Half is carried by free paths of over 0.57 nm, in modes that hold 2.7% of the heat capacity. Half is carried by phonons that are faster than 1.7 km/s, and half by those that live longer than 0.49 ps. These medians follow whichever modes still carry the heat, so more scattering can raise them.", "By frequency, in steps of 50 cm⁻¹ from zero, the shares of the heat are 43, 19, 7, 4, 4, 4, 5, 4, 2 and 7%, with 1% above 500. By branch, counted from the lowest at each wavevector, the first 6 carry 13, 20, 9, 3, 3 and 3%, and the other 78 together 49%.", "These are the 8 modes with the largest shares of the heat on this mesh of 210 wavevectors, each with its number of equivalent wavevectors, its frequency, speed and lifetime, and their joint share: branch 3 at q = (0, 1/3, 0), ×2, 34 cm⁻¹, 3.9 km/s, 2.6 ps, 4.0%; branch 1 at q = (0, 1/3, 1/7), ×4, 24 cm⁻¹, 2.0 km/s, 4.1 ps, 2.6%; branch 3 at q = (0, 0, 1/7), ×2, 32 cm⁻¹, 3.8 km/s, 1.7 ps, 2.2%; branch 2 at q = (0, 1/3, 0), ×2, 18 cm⁻¹, 2.1 km/s, 4.7 ps, 2.1%; branch 2 at q = (1/5, 0, 0), ×2, 13 cm⁻¹, 2.2 km/s, 6.8 ps, 2.1%; branch 2 at q = (2/5, 1/3, 0), ×4, 30 cm⁻¹, 1.9 km/s, 4.6 ps, 1.9%; branch 2 at q = (0, 0, 1/7), ×2, 18 cm⁻¹, 2.2 km/s, 3.9 ps, 1.8%; branch 1 at q = (1/5, 0, 1/7), ×4, 20 cm⁻¹, 2.0 km/s, 2.9 ps, 1.6%. The modes nearest Γ also stand for the longer waves that the mesh misses, so their shares, and those of the lowest frequencies, depend on the mesh. The four-phonon rates are sampled at random, so the lifetime and share of a mode that is scattered mostly that way can be far off.", "It would be 23% higher without four-phonon scattering, the same with one isotope of each element, and the same by relaxation times, which treat every collision as resisting the flow. Tunnelling between modes gives 72% of it, or 0.50 W/(m K), which is left out of the shares of the heat above. Our own correction for the longest sound waves, which phono3py's mesh samples poorly, gives 3% of the conductivity. In grains of 100 nm, whose walls scatter every phonon, it is 0.68 W/(m K), or 99% as much. That includes 0.50 W/(m K) of tunnelling, which was calculated again with the walls' scattering added to the modes' widths. Of the heat in those grains, tunnelling aside, half is carried below 64 cm⁻¹ and nine tenths below 408, and the lowest three branches carry 40%. With tunnelling, the conductivity within such a grain is 0.69 W/(m K) along a, 0.54 along b and 0.83 along c. Tunnelling isn't calculated again for the mean values without four-phonon scattering and with one isotope of each element, but is held at 0.50 W/(m K).", "By the fitted force constants, the lowest optical mode at Γ is 40 cm⁻¹, moving the atoms mostly along c, with 74% of its kinetic energy on Ba (74% on Ba2) and 26% on F; and the lowest mode of the waves that double the cell, at the zone-boundary point q = (1, 0, 0) ≡ (0, 1, 0), is 27 cm⁻¹, with 78% of its kinetic energy on F (41% on F2 and 21% on F4) and 21% on Ba (14% on Ba2). Under 40 cm⁻¹ the fit can be off by tens of cm⁻¹, and can hide a weak instability. A mode can be low because its atoms are heavy, so these shares needn't show which atom is held most loosely.", "At 600 K its phonons are strongly damped. Heat then also shifts their frequencies, which is left out, and can change the value by a third or more.", "A separate calculation of its harmonic spectrum, by frozen waves, found no imaginary mode at its own wavevectors."]}, "run_times": {"this_property": ["Drawing of randomly displaced supercells: 2 s on 4 vCPUs (Intel Xeon).", "r²SCAN single point, 52 runs: from 10 s (112 atoms, 2 k-points) to 43 s (140 atoms, 4 k-points) on 16 vCPUs, summing to 17 min.", "r²SCAN single point, 2 runs (84 atoms, 2 k-points): 12 to 24 s each on 4 vCPUs (AMD EPYC).", "r²SCAN DFPT permittivity and Born charges with their ground state (28 atoms, 24 k-points, further k-points of its own for the field's response): 18 s on 16 vCPUs (AMD EPYC).", "phono3py and FourPhonon, phonon Boltzmann transport with three-phonon scattering and randomly sampled four-phonon processes, after a fit of force constants to given forces (28 atoms, 210 three-phonon q-points): 4.0 min on 16 vCPUs (AMD EPYC).", "Together these used 5.7 vCPU-hours."]}}